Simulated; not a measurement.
{"property": "capture of carriers at a defect's level", "host": "crystalline InGaZnO₄, with Ga and Zn ordered in rows", "formula": "InGaZnO4", "space_group": "P2/m", "defect": "W on a site of In next to a vacancy of Zn", "symbol": "W_In–v_Zn", "level": "(+2/+1)", "lies_on": "site 1 of In's 2 kinds (6 O at a mean 2.19 Å in the crystal)", "series": ["Capture at the levels of W_In–v_Zn in crystalline InGaZnO₄, with Ga and Zn ordered in rows", "Capture at the (+2/+1) level of W_In in crystalline InGaZnO₄, with Ga and Zn ordered in rows, alone and with a neighbouring defect", "Capture at the (+2/+1) level of v_Zn in crystalline InGaZnO₄, with Ga and Zn ordered in rows, alone and with a neighbouring defect"], "method": "Every value is calculated by DFT, and not measured, in our plane-wave PAW DFT code. Each is under its method's name: the screened hybrid HSE06; DD-r²SCAN, which is r²SCAN with a share of 1/ε∞ = 0.247 of unscreened exact exchange; the middle-range hybrid HISS; or plain r²SCAN, whose gap is too narrow. The cell has 168 sites, on r²SCAN's lattice, with one mean-value k-point and smooth cutoffs centred on 510 eV (HSE06 and HISS) and 540 eV (DD-r²SCAN and r²SCAN). Each charge's start came from a search of many sites, shapes and spins in r²SCAN and HSE06, on an earlier build. HSE06 relaxed those starts. To find two states that a downhill path joins, one charge's structure is then given the other charge and relaxed. Each method relaxed both states at those spins, and followed each along the line through the minima, with closed shells kept unpolarised. Lower electronic states were searched for at both minima's structures, and not at the other points. The points take a looser SCF tolerance than the default, which moved a test's energy by under 0.2 meV. Where the carrier leaves its orbital on the defect, the difference of the two curves is extended as a straight line. Levels have Kumagai and Oba's correction (Phys. Rev. B 89, 195205), and count from that method's own band edges. The ions beyond the cell are added, as a second vibration that a point charge displaces, to the relaxation energies, Huang–Rhys factors, light, barriers and cross-sections. Cross-sections follow Alkauskas, Yan and Van de Walle (Phys. Rev. B 90, 075202), on each method's anharmonic curves. All take HSE06's electron–phonon coupling with the bands within 26 meV of the edge, uncorrected for the cell's charge, and a point charge's Sommerfeld factor at HSE06's harmonic mean mass. That analysis is by our own code. There is no spin–orbit coupling, dispersion term, vibrational entropy or narrowing of the gap by vibrations.", "lab_check": {"result": "This kind missed most of the marks that were set before it was compared with measurements. Only its levels passed. The figures are HSE06's, mostly for Si, Ge and GaN, and no gate oxide or silicon nitride was checked.", "levels": "Passed in HSE06 and DD-r²SCAN, and missed in the other two. 55 of 57 were found, and missed by 0.13 eV on average (10% of the gap), and by up to 0.67. DD-r²SCAN's missed by 0.13, HISS's by 0.18 and r²SCAN's by 0.28. Differences within a host missed by 0.14 eV, which is 90% of their mean size, though those over 0.2 eV had the right sign in 93% of pairs. The only three in oxides (Ga₂O₃ and ZnO) were all about 0.4 eV too shallow (34 to 71% of their depth). HSE06's gaps of GaN and AlN are 8% too narrow, and the other hybrids' 5 to 16% too wide. Oxides' gaps may be further off.", "relaxation_energies": "Missed. 20 were too large by 0.17 eV on average (53% of the measured mean), as an offset and not a factor, and the other hybrids' were larger still. In GaN about 0.07 eV of that comes from how the measured ones are defined. Changes within a host were good to 28%, and those over 0.1 eV had the right sign in 96% of pairs. Ten phonon energies were 37% too low, largely as they leave out the ions beyond the cell.", "light": "Missed. All 16 energies were too low, by 0.45 eV on average (17%; DD-r²SCAN's missed by 12% and HISS's by 11%) and by up to 1.3 in ZnO, though changes over 0.2 eV within a host all had the right sign. Ten widths in GaN were within 11% on average, but their order was unreliable.", "cross_sections": "Missed badly. 30 of 44 got a value. The 16 that release under three times their relaxation energy were off by a median factor of 10, and by up to 10⁵. The other 14 were off by a median factor of about 6,000, and by up to 10¹⁰ or more, nearly all too low, as were all 7 at attractive centres.", "barriers": "Missed. The cross-sections' own had a value for only 11, which missed by 0.02 eV on average, or as much as their size. Of the 16 classical barriers on the curves, 8 were under 0.1 eV, and the rest were 0.12 to 2.3 eV. So a high barrier or a small cross-section here doesn't show that the real capture is slow."}, "known_error": "A random sample, of 69 levels of 25 defects, was repeated in HSE06 in a cell about twice as large, at one k-point. In gaps over 2 eV the levels moved by 0.3% of the gap on average, the relaxation energies by 1.5% of their mean and the barriers by 5% of theirs. In narrower gaps those were 1.3%, 7% and 27%, the last mostly in a few cases. Cross-sections typically moved under twofold, but at worst by over 10⁵ (in Ge). By the later, fuller set of those repeats, about one in nine distances between the minima, and one in seven Huang–Rhys factors, moved by 10% or more. Searching 26 crossings in all coordinates changed their barriers by about 20% of their mean, and lowered 5 by over 0.1 eV. In a small cell, VASP's HSE06 repeated 172 sums of the two relaxation energies to 0.3% of their mean in the wider gaps, and to 0.5% in the narrower. In one more it ended in another electronic state, and was 55% higher. A barrier that rests on an extended curve is rough. Searching 61 defects again, with three times the random moves, found a lower state at 7 of their 183 stable charges (4%).", "definitions": "Q is the mass-weighted distance along the straight line from the higher charge's minimum (x = 0) to the lower's (x = 1). A charge's relaxation energy is its energy at the other's structure above its own minimum. Its phonon energy is from the cell's curvature along Q about that minimum, and its Huang–Rhys factor counts the phonons in its relaxation. A barrier on the curves is the least classical energy at which the two states meet, with the carrier at its band's edge. Tunnelling or a crossing off the line can make a real activation energy far lower, and a repulsive centre's field adds to it. Marcus's is (released − λ)²/4λ, for the mean relaxation energy λ, where the two are within twofold. A capture is inverted if it releases more than the final charge's relaxation energy. Light's energies are vertical ones, between the level and that band's edge. They're given where they lie in the gap and both charges keep the carrier on the defect, and don't show that it glows. A width is at half height, for a Gaussian. It takes one vibration along the line for all those in the cell, and so is narrower than they would give wherever soft and stiff ones both take part. A cross-section is for direct capture by many phonons alone, into one final structure, and is the coefficient over √(3kT/m), with the density-of-states mass. It leaves out capture through excited or hydrogen-like states, other vibrations, Auger capture and light, so a real one can be far larger. The carrier is taken to be in its band, though many oxides trap holes by themselves. A host's atom between the sites, with an empty site beside it, has sometimes just swung aside by about 1 Å, with its bonds whole. A small v is a vacancy.", "notes_with_values_in_HSE06_unless_they_name_another_method": ["Some of these results are doubtful; see the notes after them."], "band_gap_eV": {"HSE06": 3.02, "DD-r²SCAN": 4.08, "HISS": 4.04, "r²SCAN": 1.79}, "level_above_valence_band_eV": {"HSE06": 0.39, "DD-r²SCAN": 1.07, "HISS": 0.97, "r²SCAN": -0.26}, "distance_between_the_minima_u½Å": {"HSE06": 4.4, "DD-r²SCAN": 4.6, "HISS": 4.52, "r²SCAN": 1.14}, "longest_move_of_an_atom_Å": {"HSE06": 0.32, "DD-r²SCAN": 0.33, "HISS": 0.33, "r²SCAN": 0.07}, "part_of_each_relaxation_energy_from_ions_beyond_the_cell_eV": 0.26, "states": [{"charge": 2, "net_spin_μB": 1, "structure_in_HSE06": "One W lies 0.56 Å from a 6-fold site of In, with 7 O at 1.80 to 2.38 Å. A 5-fold site of Zn is empty, 3.11 Å from the W.", "relaxation_is_a_rough_one_from_an_extended_curve_in": "r²SCAN", "relaxation_energy_eV": {"HSE06": 0.86, "DD-r²SCAN": 1.16, "HISS": 1.43, "r²SCAN": 0.38}, "phonon_energy_meV": {"HSE06": 21, "DD-r²SCAN": 22, "HISS": 23, "r²SCAN": 28}, "Huang_Rhys_factor": {"HSE06": 32.0, "DD-r²SCAN": 44.0, "HISS": 54.0, "r²SCAN": 7.9}}, {"charge": 1, "net_spin_μB": 0, "structure_in_HSE06": "One W lies 0.57 Å from a 6-fold site of In, with 7 O at 1.80 to 2.41 Å. A 5-fold site of Zn is empty, 3.10 Å from the W.", "relaxation_energy_eV": {"HSE06": 1.48, "DD-r²SCAN": 1.59, "HISS": 1.64, "r²SCAN": 0.43}, "phonon_energy_meV": {"HSE06": 30, "DD-r²SCAN": 32, "HISS": 32, "r²SCAN": 33}, "Huang_Rhys_factor": {"HSE06": 44.0, "DD-r²SCAN": 45.0, "HISS": 47.0, "r²SCAN": 8.9}}], "electron_capture": {"reaction": "W_In–v_Zn(+2) + e⁻ → W_In–v_Zn(+1)", "centre": "attractive", "energy_released_eV": {"HSE06": 2.63, "DD-r²SCAN": 3.01, "HISS": 3.07, "r²SCAN": 2.05}, "Marcus's_barrier_eV": {"HSE06": 0.46, "DD-r²SCAN": 0.48, "HISS": 0.39, "r²SCAN": 1.67}, "emitted_light_eV": {"HSE06": 1.16, "DD-r²SCAN": 1.42, "HISS": 1.43, "r²SCAN": 1.62}, "its_width_at_0_K_eV": {"HSE06": 0.47, "DD-r²SCAN": 0.47, "HISS": 0.48, "r²SCAN": 0.37}, "doubts_on_the_cross_section": "An attractive centre often captures much faster through its hydrogen-like states.", "direct_multiphonon_cross_section_at_300_K_cm²": {"HSE06": 8.2e-20, "DD-r²SCAN": 1e-21, "HISS": 1.8e-21}, "its_range_among_the_hybrids_in_decades": 1.9, "in_HSE06": {"coupling_eV_per_u½Å": 0.0045, "coupling_taken_at": "W_In–v_Zn(+2)", "Sommerfeld_factor_at_300_K": 14.0, "coefficient_at_300_K_cm³_per_s": 1.9e-12, "cross_section_cm²": {"150 K": 9.7e-21, "450 K": 4.2e-19}, "its_activation_energy_near_300_K_eV": 0.1}}, "hole_capture": {"reaction": "W_In–v_Zn(+1) + h⁺ → W_In–v_Zn(+2)", "centre": "repulsive", "energy_released_eV": {"HSE06": 0.39, "DD-r²SCAN": 1.07, "HISS": 0.97, "r²SCAN": -0.26}, "barrier_rests_on_an_extended_curve_in": "DD-r²SCAN", "barrier_on_the_curves_eV": {"DD-r²SCAN": 0.02, "HISS": 0.05}, "Marcus's_barrier_eV": {"HSE06": 0.13, "DD-r²SCAN": 0.02, "HISS": 0.05, "r²SCAN": 0.27}, "absorbed_light_that_frees_the_carrier_eV": {"HSE06": 1.86, "DD-r²SCAN": 2.66, "HISS": 2.61, "r²SCAN": 0.17}, "direct_multiphonon_cross_section_at_300_K_cm²": {"HSE06": 8.8e-21, "DD-r²SCAN": 2.4e-18, "HISS": 6.3e-19}, "its_range_among_the_hybrids_in_decades": 2.4, "in_HSE06": {"coupling_eV_per_u½Å": 0.01, "coupling_taken_at": "W_In–v_Zn(+2)", "Sommerfeld_factor_at_300_K": 0.00055, "coefficient_at_300_K_cm³_per_s": 7.1e-14, "cross_section_cm²": {"150 K": 2e-23, "450 K": 1.2e-19}, "its_activation_energy_near_300_K_eV": 0.19}}, "agreement_between_methods": {"the_level_lies": {"in the gap's lower half": "HSE06, DD-r²SCAN and HISS", "outside the gap": "r²SCAN"}, "the_lower_barrier_on_the_curves_is": {"the hole's": "HSE06, DD-r²SCAN, HISS and r²SCAN"}, "the_electron's_capture_is": {"inverted": "HSE06, DD-r²SCAN, HISS and r²SCAN"}, "the_hole's_capture_is": {"not inverted": "HSE06, DD-r²SCAN, HISS and r²SCAN"}, "range_of_λ_among_the_hybrids_as_percent_of_its_mean": 27}, "atoms_in_HSE06": {"orbital_that_takes_the_carrier": "By Löwdin's projections at x = 0.5 and one k-point, which can make like atoms differ, it has 72% on O5 (mostly p) and 10% on O11 (mostly p), and 3% on the half of the atoms that is furthest from the defect.", "bonds_and_near_distances_that_change_most_Å_from_+2_to_+1": ["Ga1–O5 2.548 → 1.981", "O1–O5 3.087 → 3.296", "Ga1–O15 1.864 → 2.052", "O10–O5 2.924 → 2.811", "O5–O4 3.577 → 3.687", "Zn2–O5 1.996 → 1.917", "O11–Zn3 2.011 → 1.935", "O12–Zn2 2.321 → 2.395", "O11–Zn4 2.023 → 1.954"], "shortest_distances_between_a_vacancy's_neighbours_Å": ["O–O 2.55 → 2.55 (3.07 in the perfect crystal)", "O–O 2.92 → 2.81 (2.72 in the perfect crystal)", "O–O 3.05 → 3.07 (2.92 in the perfect crystal)", "O–O 3.18 → 3.17 (2.97 in the perfect crystal)", "O–O 3.09 → 3.30 (3.07 in the perfect crystal)", "O–O 3.53 → 3.53 (2.72 in the perfect crystal)"], "columns": "atom | place at x = 0, in Å from the defect's middle | move to x = 1, in Å | moments at x = 0 and 1, in μB | Bader charges likewise", "nearest_atoms": ["W1 | 0.03 0.97 -1.21 | 0.00 0.01 0.01 | 0.00 0.00 | 3.17 3.17", "O1 | -0.06 -0.78 -0.81 | -0.02 0.01 0.01 | 0.01 0.00 | -1.10 -1.09", "O2 | -1.65 1.76 -0.83 | 0.00 0.00 0.01 | 0.00 0.00 | -1.22 -1.22", "O4 | 0.06 1.20 0.78 | 0.00 0.02 0.01 | 0.00 0.00 | -1.22 -1.22", "O5 | 1.76 -1.88 1.42 | 0.01 -0.04 0.25 | 0.81 0.00 | -0.77 -1.31", "O6 | 0.01 2.57 -2.57 | 0.00 -0.01 0.01 | 0.00 0.00 | -1.28 -1.29", "O7 | -1.83 -2.01 1.53 | -0.01 0.00 0.00 | 0.00 0.00 | -1.31 -1.31", "O8 | 1.43 0.14 -2.60 | 0.00 -0.01 0.03 | 0.00 0.00 | -1.28 -1.28", "O9 | -1.54 0.05 -2.76 | -0.01 -0.01 0.00 | 0.00 0.00 | -1.30 -1.30", "O10 | 0.10 -0.89 3.62 | -0.03 0.03 0.03 | 0.00 0.00 | -1.31 -1.32", "Zn1 | -1.64 -1.90 3.68 | 0.01 0.01 -0.01 | 0.00 0.00 | 1.37 1.37", "Zn2 | 1.61 -3.86 1.22 | -0.01 0.08 0.01 | 0.01 0.00 | 1.37 1.36", "Ga1 | 1.62 -1.88 3.97 | 0.04 0.01 -0.32 | 0.01 0.00 | 1.97 2.00", "O11 | 3.16 -1.02 3.38 | 0.13 0.09 0.13 | 0.08 0.00 | -1.29 -1.34", "O12 | 1.71 -3.71 3.53 | 0.00 -0.09 0.09 | 0.02 0.00 | -1.32 -1.34", "O13 | -1.71 -3.88 3.48 | -0.01 0.00 0.00 | 0.00 0.00 | -1.34 -1.34", "Zn3 | 3.29 0.93 3.85 | 0.02 0.04 0.02 | 0.00 0.00 | 1.36 1.35", "O14 | -1.60 -1.88 5.78 | -0.02 -0.02 -0.01 | 0.00 0.00 | -1.30 -1.30", "O15 | 1.66 -1.90 5.83 | 0.00 0.01 -0.13 | 0.00 0.00 | -1.33 -1.32", "Zn4 | 4.94 -1.88 3.83 | 0.03 0.00 0.01 | 0.00 0.00 | 1.36 1.36"]}, "curves_in_HSE06": {"columns": "x | Q in u½Å | the cell's energy in eV above its own minimum, of W_In–v_Zn(+2) | of W_In–v_Zn(+1). Brackets mark a point that the curve leaves out, as one charge's electrons are changing their state there or before it, and a dash one that wasn't obtained.", "points": ["-1.38 | -6.08 | 2.622 | (5.777)", "-1.05 | -4.61 | 1.421 | 4.263", "-0.72 | -3.15 | 0.624 | 3.062", "-0.38 | -1.69 | 0.168 | 2.099", "0.00 | 0.00 | 0.000 | 1.216", "0.25 | 1.10 | 0.062 | 0.753", "0.50 | 2.20 | 0.231 | 0.377", "0.75 | 3.30 | 0.481 | 0.109", "1.00 | 4.40 | (0.595) | 0.000", "1.30 | 5.69 | (0.850) | 0.227", "1.46 | 6.43 | (1.273) | 0.648", "1.64 | 7.20 | (2.088) | 1.464", "1.80 | 7.89 | (3.300) | 2.677"]}, "host_crystal": {"primitive_cell_Å": ["6.6346 0.0248 0.0275", "-1.6479 2.8543 0.0000", "1.6985 0.9806 8.6074"], "supercell_matrix": [[-2, -3, 1], [0, 3, -1], [-1, -3, -1]], "nearest_image_Å": 13.2, "means_over_directions_in_r²SCAN": {"optical_permittivity": 4.05, "static_permittivity": 11.9, "mean_longitudinal_optical_phonon_meV": 70}, "masses_of_one_band_and_valley_in_HSE06": {"electron": {"density_of_states": 0.25, "harmonic_mean": 0.25}, "hole": {"density_of_states": 2.1, "harmonic_mean": 1.7}}}, "notes_on_the_results": {"notes_with_values_in_HSE06_unless_they_name_another_method": ["In HSE06 and DD-r²SCAN the carrier changes its orbital on the defect between the minima. The curves keep to one orbital, so barriers beyond that change are less sure.", "In r²SCAN an atom ended over 0.25 Å from its start, so the values are for another structure than HSE06's.", "In r²SCAN the level lies outside the gap, so one of the two charges would give up its carrier to a band."]}, "run_times": ["HSE06 relaxation and search for lower electronic states in our DFT code, 3 runs (167 atoms): 24 to 34 s each on one H100.", "HSE06 in our DFT code: both charges' relaxations, the points of both curves, and the searches for lower electronic states (167 atoms): 267 s on one H100.", "HSE06 relaxation of the perfect supercell, and band edges in the primitive cell, in our DFT code (168 atoms): 20 s on one H200.", "HSE06 electron–phonon couplings with the band edges in our DFT code (167 atoms): 182 s on one H100.", "DD-r²SCAN in our DFT code: both charges' relaxations, the points of both curves, and the searches for lower electronic states (167 atoms): 357 s on one H100.", "DD-r²SCAN relaxation of the perfect supercell, and band edges in the primitive cell, in our DFT code (168 atoms): 27 s on one H200.", "HISS in our DFT code: both charges' relaxations, the points of both curves, and the searches for lower electronic states (167 atoms): 343 s on one H100.", "HISS relaxation of the perfect supercell, and band edges in the primitive cell, in our DFT code (168 atoms): 41 s on one H200.", "r²SCAN in our DFT code: both charges' relaxations, the points of both curves, and the searches for lower electronic states (167 atoms): 1,218 s on 32 vCPUs (AMD EPYC 9755).", "r²SCAN relaxation of the perfect supercell, and band edges in the primitive cell, in our DFT code (168 atoms): 18 s on 32 vCPUs (AMD EPYC)."]}